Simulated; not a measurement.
{"formula": "CeZnB5O10", "space_group": "P2_1/c", "property": "refractive index and optical absorption", "method": {"name": "r²SCAN+U by independent particles, moved to HSE06's gap, without excitons, local fields, phonons or spin–orbit coupling", "program": "dft", "known_error": "We have no test on magnets, and in our tests on 54 other crystals with direct gaps over 1.2 eV, it missed the refractive index measured below the gap by 3% on average."}, "notes": ["Spin–orbit coupling, which is left out, splits a partly filled f shell, and may change the gap and this spectrum markedly.", "The onsets share the error of HSE06's gap. We have no test on such magnets, and in our tests on 44 magnetic insulators of 3d metals HSE06 missed the measured gap by 0.7 eV on average.", "The remaining notes are on the crystal's structure and ground state.", "In our tests on UO₂, CeO₂ and CeF₃, the gap in r²SCAN+U was about 1 to 3 eV too narrow (against the measured gaps in Chen and Kaltsoyannis, J. Phys. Chem. C 126, 11426, 2022; Lukens et al., Chemical Science, 2023; and Itoh et al., Journal of Luminescence, 2009).", "r²SCAN+U can choose the wrong magnetic order, or give one to a crystal that really has none."], "caution": "Some of these results are doubtful; see the notes after them.", "structure": {"cell": {"a": 8.764, "b": 7.61, "c": 12.615, "beta": 131.31}, "sites": [["Ce", "4e", 0.0538, 0.1847, 0.2371], ["Zn", "4e", 0.4872, 0.5874, 0.8779], ["B", "4e", 0.095, 0.6728, 0.6097], ["B", "4e", 0.156, 0.5961, 0.0049], ["B", "4e", 0.2694, 0.0337, 0.0522], ["B", "4e", 0.3543, 0.5821, 0.2661], ["B", "4e", 0.4876, 0.1852, 0.9155], ["O", "4e", 0.0292, 0.7219, 0.9895], ["O", "4e", 0.0851, 0.1073, 0.9151], ["O", "4e", 0.118, 0.5411, 0.8882], ["O", "4e", 0.2125, 0.718, 0.2387], ["O", "4e", 0.23, 0.5237, 0.6443], ["O", "4e", 0.3188, 0.6258, 0.5089], ["O", "4e", 0.3203, 0.5374, 0.1365], ["O", "4e", 0.3259, 0.0818, 0.8122], ["O", "4e", 0.4365, 0.1529, 0.4324], ["O", "4e", 0.4413, 0.1536, 0.1281]], "relaxed_in": "r²SCAN+U (U = 1 eV on Ce)", "starting_structure": "a measured one from the Crystallography Open Database"}, "values": {"refractive_index_at_long_wavelengths": 1.7, "electronic_permittivity": 2.89, "refractive_index_at_589_nm": 1.71, "refractive_index_at_589_nm_by_polarisation": {"at 11° from a": 1.69, "along b": 1.72, "at 53° from c": 1.72}, "birefringence_at_long_wavelengths": 0.032, "birefringence_at_589_nm": 0.032, "abbe_number": 92, "onset_of_direct_absorption_at_1_per_μm_eV": 6.93, "onset_above_band_gap_eV": 2.23, "onset_of_direct_absorption_at_10_per_μm_eV": 8.49, "direct_absorption_at_589_nm_per_μm": 0, "efficiency_of_an_ideal_solar_cell_0.5_μm_thick_by_direct_absorption_percent": 0.0}, "ground_state": {"method": "r²SCAN+U", "program": "dft", "energy_above_hull_meV_per_atom": 0, "magnetic_order": "ferromagnetic", "kind_of_order_is_decided_in_this_method": false}, "notes_on_the_results": {"notes": ["Every transition is moved up by 2.75 eV, which makes the least direct gap 4.70 eV, as in HSE06. That is also its band gap.", "The transition across r²SCAN+U's least direct gap, at Γ, is forbidden or nearly so: its Kane energy 2|p|²/m is under 0.01 eV. No transition at that point up to 3.0 eV higher has a mean Kane energy of 1 eV.", "Direct absorption that is under 1 per μm, but can still matter in a thick piece, begins at the least direct gap of 4.70 eV.", "Some polarisation reaches 1 per μm at 5.53 eV, but from 5.60 to 6.75 eV none does, and only at 7.37 eV do they all. The first polarisation lies along b and the last at 53° from c, 90° apart. In between, the strongest absorption falls back to 0.00 per μm, at 5.85 eV.", "The shift exceeds the gap that it corrects, so the strength of the absorption near the edge is uncertain. Where that absorption is strong, the index is uncertain too, even at long wavelengths. In a magnet one shift for all transitions is crude, and those within an ion's own shell, which colour many such crystals, are missing. r²SCAN+U misplaces the f levels of Ce, so the transitions from or to them are unreliable.", "A weaker band lies below the main absorption, and the onset at 1 per μm may be either's.", "The remaining notes are on the crystal's structure and ground state.", "The magnetic order is undecided, since the lowest states are too close to rank with confidence."]}, "run_times": {"this_property": ["HSE06 single point with band energies, with its SCF unconverged (68 atoms, 12 k-points, bands at 7 k-points, spin-polarised): 7.1 min on 32 vCPUs (AMD EPYC).", "HSE06 single point with band energies (68 atoms, 12 k-points, bands at 7 k-points, spin-polarised): 61 min on 32 vCPUs (AMD EPYC).", "r²SCAN+U single point with independent-particle optics, 2 runs (68 atoms, 75 k-points, spin-polarised): 7.4 min (1 k-point for the optics, 135 empty bands) and 42 min (206 empty bands, k·p interpolation between the k-points) on 16 vCPUs (AMD EPYC).", "Together these used 50 vCPU-hours."]}}